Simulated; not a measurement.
{"series": "HBr splitting across B–N in amorphous films", "what_changes": "the film", "about": "These values are gathered from the members' own records, and the series may have further members that aren't given here. A pair of members is compared in the methods that have both. The methods disagree on it if two put it in opposite orders, each by more than any stated margin, and it's otherwise too close to tell if one is within that margin. Signs are counted likewise. A percentage is null where the mean size is within the margin. Agreement between methods doesn't show that they're right.", "quantities": [{"quantity": "the lowest energy of reaction, in eV", "methods_and_checks": ["Plane-wave PAW DFT in VASP 6.6.1, at Γ, in periodic amorphous cells with no surface, which a learned potential quenched or annealed and DFT relaxed. The learned potential PET-MAD searched the bonds, and r²SCAN+rVV10 repeated a few. The other methods are single points at its structures. A molecule H–Y splits across a bond M–X, to give M–Y and X–H. It reacts, with no second one to help it, and energies have no zero-point term. A top is a path's highest saddle, and its barrier counts from the lowest minimum found before it, inside the film. A lowest value is among the few bonds that DFT repeated, and a typical one is a mean over about three near the potential's median. Energies over the free gas include the strain of making room in a cell of fixed volume, which a surface would spare, and which can outweigh the bonds' own energies in a dense film or for a large molecule. At a metal, Y usually ends among several cations, of which M is only one and needn't be the nearest, so a film's different bonds can give much the same products. In a silicate X may have no second Si, so that the reaction there cuts no bridge between two Si. These reactions missed our thin check against measurements: the lowest energies of reaction were about 1.1 eV (530%) too low, the measured ones lay between our lowest and typical ones, and one of three orders was wrong. In small molecules all four functionals put such tops about 0.2 eV (15%) under CCSD(T)'s, so their agreement doesn't bound the error. A typical value is also unsure by about 0.2 eV (11 to 27%), from the choice of bonds. In films with a metal, a harder search moved values by up to 0.4 eV (about half their size), and a large molecule's typical ones by far more."], "members": [{"member": "amorphous SiBCN with 8% H", "note": "M and X stay bonded.", "r²SCAN+rVV10": -1.95, "r²SCAN": -1.54, "rev-vdW-DF2": -1.86, "PBE0-D3(BJ)": -2.14}, {"member": "amorphous sp²-bonded BN", "r²SCAN+rVV10": -2.03, "r²SCAN": -1.65, "rev-vdW-DF2": -2.0, "PBE0-D3(BJ)": -2.15}], "agreement": {"margin": 0.1, "all methods": {"on_each_member's_sign": {"agree": 2, "disagree": 0}, "on_each_pair's_order": {"agree": 0, "disagree": 0, "too_close_to_tell": 1}}, "r²SCAN against r²SCAN+rVV10": {"on_each_member's_sign": {"agree": 2, "disagree": 0}, "on_each_pair's_order": {"agree": 0, "disagree": 0, "too_close_to_tell": 1}, "mean_difference": 0.395, "mean_absolute_difference_as_percent_of_the_mean_size": 19.8, "mean_absolute_difference_in_changes_between_members_as_percent_of_their_mean_size": null}, "rev-vdW-DF2 against r²SCAN+rVV10": {"on_each_member's_sign": {"agree": 2, "disagree": 0}, "on_each_pair's_order": {"agree": 0, "disagree": 0, "too_close_to_tell": 1}, "mean_difference": 0.06, "mean_absolute_difference_as_percent_of_the_mean_size": 3.0, "mean_absolute_difference_in_changes_between_members_as_percent_of_their_mean_size": null}, "PBE0-D3(BJ) against r²SCAN+rVV10": {"on_each_member's_sign": {"agree": 2, "disagree": 0}, "on_each_pair's_order": {"agree": 0, "disagree": 0, "too_close_to_tell": 1}, "mean_difference": -0.155, "mean_absolute_difference_as_percent_of_the_mean_size": 7.8, "mean_absolute_difference_in_changes_between_members_as_percent_of_their_mean_size": null}}}, {"quantity": "a typical top over the free gas, in eV", "methods_and_checks": ["Plane-wave PAW DFT in VASP 6.6.1, at Γ, in periodic amorphous cells with no surface, which a learned potential quenched or annealed and DFT relaxed. The learned potential PET-MAD searched the bonds, and r²SCAN+rVV10 repeated a few. The other methods are single points at its structures. A molecule H–Y splits across a bond M–X, to give M–Y and X–H. It reacts, with no second one to help it, and energies have no zero-point term. A top is a path's highest saddle, and its barrier counts from the lowest minimum found before it, inside the film. A lowest value is among the few bonds that DFT repeated, and a typical one is a mean over about three near the potential's median. Energies over the free gas include the strain of making room in a cell of fixed volume, which a surface would spare, and which can outweigh the bonds' own energies in a dense film or for a large molecule. At a metal, Y usually ends among several cations, of which M is only one and needn't be the nearest, so a film's different bonds can give much the same products. In a silicate X may have no second Si, so that the reaction there cuts no bridge between two Si. These reactions missed our thin check against measurements: the lowest energies of reaction were about 1.1 eV (530%) too low, the measured ones lay between our lowest and typical ones, and one of three orders was wrong. In small molecules all four functionals put such tops about 0.2 eV (15%) under CCSD(T)'s, so their agreement doesn't bound the error. A typical value is also unsure by about 0.2 eV (11 to 27%), from the choice of bonds. In films with a metal, a harder search moved values by up to 0.4 eV (about half their size), and a large molecule's typical ones by far more."], "members": [{"member": "amorphous SiBCN with 8% H", "note": "It's over 2 bonds. The potential found a path of this reaction's own at only 5 of 24 random bonds. Of the 3 typical bonds studied, the molecule splits at another bond first at 1. M and X stay bonded at 2 of them.", "r²SCAN+rVV10": 2.33, "r²SCAN": 2.74, "rev-vdW-DF2": 2.22, "PBE0-D3(BJ)": 2.02}, {"member": "amorphous sp²-bonded BN", "note": "It's over 2 bonds. The potential found a path of this reaction's own at only 11 of 24 random bonds. Of the 3 typical bonds studied, the molecule splits at another bond first at 1.", "r²SCAN+rVV10": 2.55, "r²SCAN": 3.0, "rev-vdW-DF2": 2.35, "PBE0-D3(BJ)": 2.51}], "agreement": {"margin": 0.1, "all methods": {"on_each_member's_sign": {"agree": 2, "disagree": 0}, "on_each_pair's_order": {"agree": 1, "disagree": 0}}, "r²SCAN against r²SCAN+rVV10": {"on_each_member's_sign": {"agree": 2, "disagree": 0}, "on_each_pair's_order": {"agree": 1, "disagree": 0}, "mean_difference": 0.43, "mean_absolute_difference_as_percent_of_the_mean_size": 17.6, "mean_absolute_difference_in_changes_between_members_as_percent_of_their_mean_size": 18.2}, "rev-vdW-DF2 against r²SCAN+rVV10": {"on_each_member's_sign": {"agree": 2, "disagree": 0}, "on_each_pair's_order": {"agree": 1, "disagree": 0}, "mean_difference": -0.155, "mean_absolute_difference_as_percent_of_the_mean_size": 6.4, "mean_absolute_difference_in_changes_between_members_as_percent_of_their_mean_size": 40.9}, "PBE0-D3(BJ) against r²SCAN+rVV10": {"on_each_member's_sign": {"agree": 2, "disagree": 0}, "on_each_pair's_order": {"agree": 1, "disagree": 0}, "mean_difference": -0.175, "mean_absolute_difference_as_percent_of_the_mean_size": 7.2, "mean_absolute_difference_in_changes_between_members_as_percent_of_their_mean_size": 122.7}}}, {"quantity": "a typical barrier, in eV", "methods_and_checks": ["Plane-wave PAW DFT in VASP 6.6.1, at Γ, in periodic amorphous cells with no surface, which a learned potential quenched or annealed and DFT relaxed. The learned potential PET-MAD searched the bonds, and r²SCAN+rVV10 repeated a few. The other methods are single points at its structures. A molecule H–Y splits across a bond M–X, to give M–Y and X–H. It reacts, with no second one to help it, and energies have no zero-point term. A top is a path's highest saddle, and its barrier counts from the lowest minimum found before it, inside the film. A lowest value is among the few bonds that DFT repeated, and a typical one is a mean over about three near the potential's median. Energies over the free gas include the strain of making room in a cell of fixed volume, which a surface would spare, and which can outweigh the bonds' own energies in a dense film or for a large molecule. At a metal, Y usually ends among several cations, of which M is only one and needn't be the nearest, so a film's different bonds can give much the same products. In a silicate X may have no second Si, so that the reaction there cuts no bridge between two Si. These reactions missed our thin check against measurements: the lowest energies of reaction were about 1.1 eV (530%) too low, the measured ones lay between our lowest and typical ones, and one of three orders was wrong. In small molecules all four functionals put such tops about 0.2 eV (15%) under CCSD(T)'s, so their agreement doesn't bound the error. A typical value is also unsure by about 0.2 eV (11 to 27%), from the choice of bonds. In films with a metal, a harder search moved values by up to 0.4 eV (about half their size), and a large molecule's typical ones by far more."], "members": [{"member": "amorphous SiBCN with 8% H", "note": "It's over 2 bonds. The potential found a path of this reaction's own at only 5 of 24 random bonds. Of the 3 typical bonds studied, the molecule splits at another bond first at 1. M and X stay bonded at 2 of them.", "r²SCAN+rVV10": 1.61, "r²SCAN": 1.63, "rev-vdW-DF2": 1.56, "PBE0-D3(BJ)": 1.51}, {"member": "amorphous sp²-bonded BN", "note": "It's over 2 bonds. The potential found a path of this reaction's own at only 11 of 24 random bonds. Of the 3 typical bonds studied, the molecule splits at another bond first at 1.", "r²SCAN+rVV10": 2.32, "r²SCAN": 2.34, "rev-vdW-DF2": 2.1, "PBE0-D3(BJ)": 2.35}], "agreement": {"margin": 0.1, "all methods": {"on_each_member's_sign": {"agree": 2, "disagree": 0}, "on_each_pair's_order": {"agree": 1, "disagree": 0}}, "r²SCAN against r²SCAN+rVV10": {"on_each_member's_sign": {"agree": 2, "disagree": 0}, "on_each_pair's_order": {"agree": 1, "disagree": 0}, "mean_difference": 0.02, "mean_absolute_difference_as_percent_of_the_mean_size": 1.0, "mean_absolute_difference_in_changes_between_members_as_percent_of_their_mean_size": 0.0}, "rev-vdW-DF2 against r²SCAN+rVV10": {"on_each_member's_sign": {"agree": 2, "disagree": 0}, "on_each_pair's_order": {"agree": 1, "disagree": 0}, "mean_difference": -0.135, "mean_absolute_difference_as_percent_of_the_mean_size": 6.9, "mean_absolute_difference_in_changes_between_members_as_percent_of_their_mean_size": 23.9}, "PBE0-D3(BJ) against r²SCAN+rVV10": {"on_each_member's_sign": {"agree": 2, "disagree": 0}, "on_each_pair's_order": {"agree": 1, "disagree": 0}, "mean_difference": -0.035, "mean_absolute_difference_as_percent_of_the_mean_size": 3.3, "mean_absolute_difference_in_changes_between_members_as_percent_of_their_mean_size": 18.3}}}, {"quantity": "a typical energy of reaction, in eV", "methods_and_checks": ["Plane-wave PAW DFT in VASP 6.6.1, at Γ, in periodic amorphous cells with no surface, which a learned potential quenched or annealed and DFT relaxed. The learned potential PET-MAD searched the bonds, and r²SCAN+rVV10 repeated a few. The other methods are single points at its structures. A molecule H–Y splits across a bond M–X, to give M–Y and X–H. It reacts, with no second one to help it, and energies have no zero-point term. A top is a path's highest saddle, and its barrier counts from the lowest minimum found before it, inside the film. A lowest value is among the few bonds that DFT repeated, and a typical one is a mean over about three near the potential's median. Energies over the free gas include the strain of making room in a cell of fixed volume, which a surface would spare, and which can outweigh the bonds' own energies in a dense film or for a large molecule. At a metal, Y usually ends among several cations, of which M is only one and needn't be the nearest, so a film's different bonds can give much the same products. In a silicate X may have no second Si, so that the reaction there cuts no bridge between two Si. These reactions missed our thin check against measurements: the lowest energies of reaction were about 1.1 eV (530%) too low, the measured ones lay between our lowest and typical ones, and one of three orders was wrong. In small molecules all four functionals put such tops about 0.2 eV (15%) under CCSD(T)'s, so their agreement doesn't bound the error. A typical value is also unsure by about 0.2 eV (11 to 27%), from the choice of bonds. In films with a metal, a harder search moved values by up to 0.4 eV (about half their size), and a large molecule's typical ones by far more."], "members": [{"member": "amorphous SiBCN with 8% H", "note": "It's over 3 bonds. The potential found a path of this reaction's own at only 5 of 24 random bonds. M and X stay bonded at 2 of them.", "r²SCAN+rVV10": 0.28, "r²SCAN": 0.7, "rev-vdW-DF2": 0.24, "PBE0-D3(BJ)": -0.06}, {"member": "amorphous sp²-bonded BN", "note": "It's over 3 bonds. The potential found a path of this reaction's own at only 11 of 24 random bonds. M and X stay bonded at 1 of them.", "r²SCAN+rVV10": 1.39, "r²SCAN": 1.82, "rev-vdW-DF2": 1.32, "PBE0-D3(BJ)": 1.3}], "agreement": {"margin": 0.1, "all methods": {"on_each_member's_sign": {"agree": 1, "disagree": 0, "too_close_to_tell": 1}, "on_each_pair's_order": {"agree": 1, "disagree": 0}}, "r²SCAN against r²SCAN+rVV10": {"on_each_member's_sign": {"agree": 2, "disagree": 0}, "on_each_pair's_order": {"agree": 1, "disagree": 0}, "mean_difference": 0.425, "mean_absolute_difference_as_percent_of_the_mean_size": 50.9, "mean_absolute_difference_in_changes_between_members_as_percent_of_their_mean_size": 0.9}, "rev-vdW-DF2 against r²SCAN+rVV10": {"on_each_member's_sign": {"agree": 2, "disagree": 0}, "on_each_pair's_order": {"agree": 1, "disagree": 0}, "mean_difference": -0.055, "mean_absolute_difference_as_percent_of_the_mean_size": 6.6, "mean_absolute_difference_in_changes_between_members_as_percent_of_their_mean_size": 2.7}, "PBE0-D3(BJ) against r²SCAN+rVV10": {"on_each_member's_sign": {"agree": 1, "disagree": 0, "too_close_to_tell": 1}, "on_each_pair's_order": {"agree": 1, "disagree": 0}, "mean_difference": -0.215, "mean_absolute_difference_as_percent_of_the_mean_size": 25.7, "mean_absolute_difference_in_changes_between_members_as_percent_of_their_mean_size": 22.5}}}]}